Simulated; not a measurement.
{"formula": "EuMnOSe", "space_group": "Cmc2_1", "property": "band gap", "method": {"name": "HSE06, without phonons or spin–orbit coupling", "program": "our DFT code", "known_error": "In our tests on three rock-salt chalcogenides of divalent europium, HSE06's gap was 1 to 1.5 eV narrower than the measured one, and we have no test on its other compounds."}, "notes": ["Whether the gap is direct is judged in the zone of the magnetic cell, which is twice as large as the crystal's primitive cell and folds its bands.", "With divalent europium this gap depends on the code: VASP's is usually about 0.3 eV narrower than our DFT code's.", "HSE06 can hold up moments and open a false gap in a compound that is really a metal, as many with one d electron or a mixed valence are.", "HSE06 with spin–orbit coupling isn't set up here for magnets.", "The remaining notes are on the crystal's structure and ground state.", "r²SCAN can make the volume of a compound of divalent Eu 5% too small.", "r²SCAN puts europium's filled 4f states too high, so the real gap may be much wider than r²SCAN's.", "r²SCAN can choose the wrong magnetic order, or give one to a crystal that really has none."], "caution": "The crystal's structure or ground state is in some doubt; see the notes after the results.", "values": {"band_gap_eV": 1.86, "gap_type": "direct", "least_direct_gap_eV": 1.86, "band_gap_with_spin_orbit_eV": null}, "structure": {"cell": {"a": 4.029, "b": 13.593, "c": 6.107}, "sites": [["Eu", "4a", 0, 0.159, 0], ["Mn", "4a", 0, 0.4462, 0.1086], ["O", "4a", 0, 0.4332, 0.4333], ["Se", "4a", 0, 0.1618, 0.4971]], "relaxed_in": "r²SCAN", "starting_structure": "a calculated one from the Open Quantum Materials Database"}, "ground_state": {"method": "r²SCAN", "program": "our DFT code", "energy_above_hull_meV_per_atom": 16, "band_gap_eV": 0.51, "magnetic_order": "antiferromagnetic"}, "notes_on_the_results": {"notes": ["The remaining notes are on the crystal's structure and ground state.", "In its magnetic order, a distortion shifts atoms by up to 0.01 Å, which is averaged out in the structure that is given."]}, "run_times": {"this_property": ["Our DFT code, HSE06 single point with band energies (16 atoms, 24 k-points, bands at 6 k-points, spin-polarised): 46 s on 16 vCPUs (AMD EPYC)."]}}